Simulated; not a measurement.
{"material": "amorphous Be₀.₆Zr₀.₄O₁.₄ on 4H-SiC", "family": "amorphous insulators on GaN and silicon carbide", "design": {"channel": "4H-SiC", "host": "Be", "guest": "Zr", "share": 0.4, "nitrogen": 0}, "what": "one periodic stack of amorphous Be₀.₆Zr₀.₄O₁.₄ and 4H-SiC(0001), with two interfaces", "formula": "Be27Zr18C120H24O75Si120", "method": "Quenched from the melt with the learned potential PET-MAD, and partly relaxed in r²SCAN with the channel's inner planes held. The barriers use this stack's line-up, HSE06 edges for the channel, and dielectric-dependent PBE0 edges for the vibrating glass. The channel is two mirrored halves, whose backs are capped with hydrogen and face each other across a gap.", "check_against_measurements": {"summary": "Barriers for holes were compared with 18 photoemission values from three groups, mostly of simple oxides on GaN. A change of insulator within one group's values was 0.63 eV off, against 1.03 eV for predicting no change, but among the metal oxides alone it was hardly better than predicting no change. Barriers for electrons failed the same check (1.6 eV off, no better than no change), and oxynitrides, the interface's own dipole and the other properties are unchecked.", "properties": {"barrier for holes": {"bar": "missed, with an error in a change of 0.63 eV, where 0.5 was allowed and predicting no change gives 1.03", "least_change_taken_as_resolved": "0.65 eV"}}, "failed": {"barrier for electrons": "an error in a change of 1.63 eV, against a bar of 0.50 and 1.60 for predicting no change"}}, "known_limit": "Against 12 measured cases on GaN and SiC, ten of this method's conduction edges were within about 0.8 eV, as often high as low. MgO's was about 3 eV too low, and that of an oxide of Al and Ti 1.5 eV too high. So a change in the barrier for electrons between insulators was no better than predicting none.", "caveats": ["By our own rule, a cell is partly crystallised if its cations' strongest Bragg peak is over half a perfect crystal's. Glassy ones have 0.15 to 0.4 of it, and some lie between.", "The hybrid's gaps of these glasses can miss those of real films by about 2 eV either way. Silica's is 9.9 eV against a measured 8.9 (Afanas'ev and Stesmans, 2000), and MgO's barriers on GaN are 2.3 eV for holes and 0.1 for electrons, against a measured 1.2 and 2.8 (Supardan and colleagues, 2019)."], "quench_ps": 13.8, "partly_crystallised": false, "strongest_bragg_peak_of_the_cations": 0.245, "barriers_ev": {"electrons": 1.079, "holes": 2.231}, "r2scan_gap_at_one_k_point_ev": 2.96, "largest_force_left_ev_angstrom": 0.08, "structure_from_learned_potential": {"lattice_angstrom": [[9.228, 5.328, 0.0], [-9.228, 5.328, 0.0], [0.0, 0.0, 42.761]], "sites_fractional": [["Si", 0.9983, 0.5002, 0.6392], ["Si", 0.17, 0.8343, 0.6419], ["Si", 0.9991, 0.9987, 0.6409], ["Si", 0.1651, 0.3361, 0.6403], ["Si", 0.333, 0.6675, 0.6415], ["Si", 0.3304, 0.1655, 0.6411], ["Si", 0.4988, 0.5016, 0.6417], ["Si", 0.6706, 0.8341, 0.6397], ["Si", 0.4979, 0.0008, 0.6414], ["Si", 0.6661, 0.3331, 0.6418], ["Si", 0.8377, 0.6653, 0.6416], ["Si", 0.8356, 0.1689, 0.6396], ["C", 0.1671, 0.6675, 0.6264], ["C", 0.3327, 0.0012, 0.626], ["C", 0.1661, 0.1684, 0.6267], ["C", 0.3337, 0.5017, 0.6263], ["C", 0.5012, 0.8341, 0.627], ["C", 0.4986, 0.3337, 0.6276], ["C", 0.6682, 0.6653, 0.6269], ["C", 0.8337, 0.001, 0.6254], ["C", 0.6657, 0.1664, 0.6269], ["C", 0.8312, 0.4975, 0.6255], ["C", 0.0029, 0.8333, 0.6267], ["C", 0.0009, 0.3355, 0.6249], ["Si", 0.1667, 0.6671, 0.5821], ["Si", 0.3328, 0.0002, 0.5821], ["Si", 0.1665, 0.1669, 0.5822], ["Si", 0.3334, 0.5004, 0.5821], ["Si", 0.5001, 0.8336, 0.5823], ["Si", 0.4998, 0.3335, 0.5825], ["Si", 0.6669, 0.666, 0.5823], ["Si", 0.8333, 0.0001, 0.5817], ["Si", 0.6662, 0.1667, 0.5823], ["Si", 0.8326, 0.4993, 0.5818], ["Si", 0.0008, 0.8332, 0.5824], ["Si", 0.0003, 0.3337, 0.5814], ["C", 0.1667, 0.5, 0.5674], ["C", 0.3333, 0.8333, 0.5674], ["C", 0.1667, 1.0, 0.5674], ["C", 0.3333, 0.3333, 0.5674], ["C", 0.5, 0.6667, 0.5674], ["C", 0.5, 0.1667, 0.5674], ["C", 0.6667, 0.5, 0.5674], ["C", 0.8333, 0.8333, 0.5674], ["C", 0.6667, 1.0, 0.5674], ["C", 0.8333, 0.3333, 0.5674], ["C", 0.0, 0.6667, 0.5674], ["C", 0.0, 0.1667, 0.5674], ["Si", 0.1667, 0.5, 0.5231], ["Si", 0.3333, 0.8333, 0.5231], ["Si", 0.1667, 1.0, 0.5231], ["Si", 0.3333, 0.3333, 0.5231], ["Si", 0.5, 0.6667, 0.5231], ["Si", 0.5, 0.1667, 0.5231], ["Si", 0.6667, 0.5, 0.5231], ["Si", 0.8333, 0.8333, 0.5231], ["Si", 0.6667, 1.0, 0.5231], ["Si", 0.8333, 0.3333, 0.5231], ["Si", 0.0, 0.6667, 0.5231], ["Si", 0.0, 0.1667, 0.5231], ["C", 0.1667, 0.6667, 0.5084], ["C", 0.3333, 0.0, 0.5084], ["C", 0.1667, 0.1667, 0.5084], ["C", 0.3333, 0.5, 0.5084], ["C", 0.5, 0.8333, 0.5084], ["C", 0.5, 0.3333, 0.5084], ["C", 0.6667, 0.6667, 0.5084], ["C", 0.8333, 0.0, 0.5084], ["C", 0.6667, 0.1667, 0.5084], ["C", 0.8333, 0.5, 0.5084], ["C", 0.0, 0.8333, 0.5084], ["C", 0.0, 0.3333, 0.5084], ["Si", 0.1667, 0.6667, 0.4642], ["Si", 0.3333, 0.0, 0.4642], ["Si", 0.1667, 0.1667, 0.4642], ["Si", 0.3333, 0.5, 0.4642], ["Si", 0.5, 0.8333, 0.4642], ["Si", 0.5, 0.3333, 0.4642], ["Si", 0.6667, 0.6667, 0.4642], ["Si", 0.8333, 0.0, 0.4642], ["Si", 0.6667, 0.1667, 0.4642], ["Si", 0.8333, 0.5, 0.4642], ["Si", 0.0, 0.8333, 0.4642], ["Si", 0.0, 0.3333, 0.4642], ["C", 1.0, 0.5, 0.4496], ["C", 0.1667, 0.8333, 0.4496], ["C", 0.0, 0.0, 0.4496], ["C", 0.1667, 0.3333, 0.4496], ["C", 0.3333, 0.6667, 0.4496], ["C", 0.3333, 0.1667, 0.4496], ["C", 0.5, 0.5, 0.4496], ["C", 0.6667, 0.8333, 0.4496], ["C", 0.5, 1.0, 0.4496], ["C", 0.6667, 0.3333, 0.4496], ["C", 0.8333, 0.6667, 0.4496], ["C", 0.8333, 0.1667, 0.4496], ["Si", 1.0, 0.5, 0.4053], ["Si", 0.1667, 0.8333, 0.4053], ["Si", 0.0, 0.0, 0.4053], ["Si", 0.1667, 0.3333, 0.4053], ["Si", 0.3333, 0.6667, 0.4053], ["Si", 0.3333, 0.1667, 0.4053], ["Si", 0.5, 0.5, 0.4053], ["Si", 0.6667, 0.8333, 0.4053], ["Si", 0.5, 1.0, 0.4053], ["Si", 0.6667, 0.3333, 0.4053], ["Si", 0.8333, 0.6667, 0.4053], ["Si", 0.8333, 0.1667, 0.4053], ["C", 0.1667, 0.6667, 0.3906], ["C", 0.3333, 0.0, 0.3906], ["C", 0.1667, 0.1667, 0.3906], ["C", 0.3333, 0.5, 0.3906], ["C", 0.5, 0.8333, 0.3906], ["C", 0.5, 0.3333, 0.3906], ["C", 0.6667, 0.6667, 0.3906], ["C", 0.8333, 0.0, 0.3906], ["C", 0.6667, 0.1667, 0.3906], ["C", 0.8333, 0.5, 0.3906], ["C", 0.0, 0.8333, 0.3906], ["C", 0.0, 0.3333, 0.3906], ["H", 0.1667, 0.6667, 0.3656], ["H", 0.3333, 0.0, 0.3656], ["H", 0.1667, 0.1667, 0.3656], ["H", 0.3333, 0.5, 0.3656], ["H", 0.5, 0.8333, 0.3656], ["H", 0.5, 0.3333, 0.3656], ["H", 0.6667, 0.6667, 0.3656], ["H", 0.8333, 0.0, 0.3656], ["H", 0.6667, 0.1667, 0.3656], ["H", 0.8333, 0.5, 0.3656], ["H", 0.0, 0.8333, 0.3656], ["H", 0.0, 0.3333, 0.3656], ["Si", 0.0015, 0.4982, 0.9981], ["Si", 0.1663, 0.8383, 0.0007], ["Si", 0.9968, 0.9954, 0.9988], ["Si", 0.1677, 0.3367, 0.0023], ["Si", 0.3383, 0.6748, 0.9993], ["Si", 0.3375, 0.1781, 0.9964], ["Si", 0.5007, 0.5086, 0.9987], ["Si", 0.6708, 0.8428, 0.0038], ["Si", 0.502, 0.0089, 0.998], ["Si", 0.6714, 0.3395, 0.998], ["Si", 0.8326, 0.6678, 0.0022], ["Si", 0.8432, 0.1714, 0.9993], ["C", 0.1681, 0.6695, 0.0132], ["C", 0.3358, 0.0088, 0.0132], ["C", 0.1673, 0.1665, 0.013], ["C", 0.3354, 0.506, 0.0147], ["C", 0.5012, 0.8415, 0.0149], ["C", 0.5038, 0.3408, 0.0127], ["C", 0.6654, 0.6708, 0.0154], ["C", 0.8391, 0.0059, 0.016], ["C", 0.6717, 0.1716, 0.0124], ["C", 0.8363, 0.5009, 0.0144], ["C", 0.0003, 0.835, 0.0155], ["C", 0.0021, 0.3363, 0.0158], ["Si", 0.1667, 0.6666, 0.0582], ["Si", 0.3341, 0.0023, 0.0581], ["Si", 0.1668, 0.1658, 0.0582], ["Si", 0.334, 0.5015, 0.0589], ["Si", 0.4995, 0.835, 0.059], ["Si", 0.5006, 0.3345, 0.0579], ["Si", 0.6658, 0.6665, 0.0593], ["Si", 0.8351, 0.0017, 0.0594], ["Si", 0.6676, 0.1676, 0.0579], ["Si", 0.8338, 0.4993, 0.0586], ["Si", 0.0002, 0.8339, 0.0592], ["Si", 0.9998, 0.3338, 0.0592], ["C", 0.1667, 0.5, 0.0735], ["C", 0.3333, 0.8333, 0.0735], ["C", 0.1667, 1.0, 0.0735], ["C", 0.3333, 0.3333, 0.0735], ["C", 0.5, 0.6667, 0.0735], ["C", 0.5, 0.1667, 0.0735], ["C", 0.6667, 0.5, 0.0735], ["C", 0.8333, 0.8333, 0.0735], ["C", 0.6667, 1.0, 0.0735], ["C", 0.8333, 0.3333, 0.0735], ["C", 0.0, 0.6667, 0.0735], ["C", 0.0, 0.1667, 0.0735], ["Si", 0.1667, 0.5, 0.1178], ["Si", 0.3333, 0.8333, 0.1178], ["Si", 0.1667, 1.0, 0.1178], ["Si", 0.3333, 0.3333, 0.1178], ["Si", 0.5, 0.6667, 0.1178], ["Si", 0.5, 0.1667, 0.1178], ["Si", 0.6667, 0.5, 0.1178], ["Si", 0.8333, 0.8333, 0.1178], ["Si", 0.6667, 1.0, 0.1178], ["Si", 0.8333, 0.3333, 0.1178], ["Si", 0.0, 0.6667, 0.1178], ["Si", 0.0, 0.1667, 0.1178], ["C", 0.1667, 0.6667, 0.1325], ["C", 0.3333, 0.0, 0.1325], ["C", 0.1667, 0.1667, 0.1325], ["C", 0.3333, 0.5, 0.1325], ["C", 0.5, 0.8333, 0.1325], ["C", 0.5, 0.3333, 0.1325], ["C", 0.6667, 0.6667, 0.1325], ["C", 0.8333, 0.0, 0.1325], ["C", 0.6667, 0.1667, 0.1325], ["C", 0.8333, 0.5, 0.1325], ["C", 0.0, 0.8333, 0.1325], ["C", 0.0, 0.3333, 0.1325], ["Si", 0.1667, 0.6667, 0.1767], ["Si", 0.3333, 0.0, 0.1767], ["Si", 0.1667, 0.1667, 0.1767], ["Si", 0.3333, 0.5, 0.1767], ["Si", 0.5, 0.8333, 0.1767], ["Si", 0.5, 0.3333, 0.1767], ["Si", 0.6667, 0.6667, 0.1767], ["Si", 0.8333, 0.0, 0.1767], ["Si", 0.6667, 0.1667, 0.1767], ["Si", 0.8333, 0.5, 0.1767], ["Si", 0.0, 0.8333, 0.1767], ["Si", 0.0, 0.3333, 0.1767], ["C", 1.0, 0.5, 0.1912], ["C", 0.1667, 0.8333, 0.1912], ["C", 0.0, 0.0, 0.1912], ["C", 0.1667, 0.3333, 0.1912], ["C", 0.3333, 0.6667, 0.1912], ["C", 0.3333, 0.1667, 0.1912], ["C", 0.5, 0.5, 0.1912], ["C", 0.6667, 0.8333, 0.1912], ["C", 0.5, 1.0, 0.1912], ["C", 0.6667, 0.3333, 0.1912], ["C", 0.8333, 0.6667, 0.1912], ["C", 0.8333, 0.1667, 0.1912], ["Si", 1.0, 0.5, 0.2355], ["Si", 0.1667, 0.8333, 0.2355], ["Si", 0.0, 0.0, 0.2355], ["Si", 0.1667, 0.3333, 0.2355], ["Si", 0.3333, 0.6667, 0.2355], ["Si", 0.3333, 0.1667, 0.2355], ["Si", 0.5, 0.5, 0.2355], ["Si", 0.6667, 0.8333, 0.2355], ["Si", 0.5, 1.0, 0.2355], ["Si", 0.6667, 0.3333, 0.2355], ["Si", 0.8333, 0.6667, 0.2355], ["Si", 0.8333, 0.1667, 0.2355], ["C", 0.1667, 0.6667, 0.2503], ["C", 0.3333, 0.0, 0.2503], ["C", 0.1667, 0.1667, 0.2503], ["C", 0.3333, 0.5, 0.2503], ["C", 0.5, 0.8333, 0.2503], ["C", 0.5, 0.3333, 0.2503], ["C", 0.6667, 0.6667, 0.2503], ["C", 0.8333, 0.0, 0.2503], ["C", 0.6667, 0.1667, 0.2503], ["C", 0.8333, 0.5, 0.2503], ["C", 0.0, 0.8333, 0.2503], ["C", 0.0, 0.3333, 0.2503], ["H", 0.1667, 0.6667, 0.2753], ["H", 0.3333, 0.0, 0.2753], ["H", 0.1667, 0.1667, 0.2753], ["H", 0.3333, 0.5, 0.2753], ["H", 0.5, 0.8333, 0.2753], ["H", 0.5, 0.3333, 0.2753], ["H", 0.6667, 0.6667, 0.2753], ["H", 0.8333, 0.0, 0.2753], ["H", 0.6667, 0.1667, 0.2753], ["H", 0.8333, 0.5, 0.2753], ["H", 0.0, 0.8333, 0.2753], ["H", 0.0, 0.3333, 0.2753], ["O", 0.1984, 0.8392, 0.6806], ["Zr", 0.4562, 0.4991, 0.7851], ["O", 0.5735, 0.754, 0.8615], ["O", 0.7017, 0.6719, 0.9104], ["O", 0.7473, 0.3528, 0.8342], ["O", 0.3312, 0.0181, 0.9101], ["O", 0.7804, 0.9616, 0.9136], ["O", 0.9492, 0.3102, 0.7258], ["O", 0.6862, 0.9883, 0.7758], ["O", 0.4918, 0.0204, 0.9591], ["O", 0.1146, 0.2011, 0.8342], ["O", 0.6213, 0.208, 0.775], ["O", 0.889, 0.5067, 0.7908], ["Be", 0.9169, 0.7055, 0.8422], ["Zr", 0.0781, 0.1691, 0.7864], ["Zr", 0.6603, 0.9901, 0.8776], ["O", 0.7565, 0.5957, 0.8426], ["O", 0.8591, 0.1922, 0.6771], ["Be", 0.0778, 0.3505, 0.7459], ["O", 0.4739, 0.8346, 0.7299], ["O", 0.1637, 0.3413, 0.9642], ["Zr", 0.3051, 0.8379, 0.9328], ["O", 0.1602, 0.6671, 0.8019], ["O", 0.4758, 0.0033, 0.6791], ["Be", 0.997, 0.3453, 0.6909], ["Be", 0.9142, 0.9938, 0.8912], ["Be", 0.3268, 0.0079, 0.6942], ["Zr", 0.0095, 0.4447, 0.8156], ["Zr", 0.5651, 0.7233, 0.932], ["O", 0.4871, 0.5236, 0.9598], ["O", 0.9798, 0.8242, 0.8187], ["Be", 0.0075, 0.8764, 0.9308], ["Be", 0.9868, 0.8717, 0.7834], ["O", 0.6586, 0.1724, 0.8927], ["Be", 0.0741, 0.3941, 0.8794], ["O", 0.3133, 0.2778, 0.79], ["O", 0.1996, 0.6814, 0.9007], ["Zr", 0.3102, 0.7298, 0.7678], ["O", 0.8396, 0.5033, 0.7296], ["Be", 0.8986, 0.5574, 0.6958], ["O", 0.8509, 0.6515, 0.6788], ["Be", 0.9208, 0.5948, 0.7599], ["O", 0.8734, 0.1674, 0.9611], ["Be", 0.6544, 0.0944, 0.7603], ["O", 0.6846, 0.8661, 0.9657], ["O", 0.1756, 0.6631, 0.732], ["Zr", 0.3141, 0.2303, 0.8418], ["Be", 0.0295, 0.6445, 0.8911], ["O", 0.9679, 0.9682, 0.9604], ["Zr", 0.3451, 0.6763, 0.8698], ["O", 0.2257, 0.0184, 0.8555], ["Be", 0.9535, 0.1763, 0.8434], ["Zr", 0.5298, 0.6985, 0.7124], ["O", 0.9195, 0.737, 0.7608], ["Be", 0.7564, 0.4899, 0.813], ["O", 0.6741, 0.7408, 0.747], ["O", 0.3325, 0.674, 0.68], ["O", 0.2953, 0.236, 0.8909], ["O", 0.9943, 0.4679, 0.9605], ["Be", 0.6232, 0.2158, 0.8175], ["O", 0.3616, 0.6997, 0.9607], ["O", 0.3781, 0.8565, 0.8479], ["O", 0.3205, 0.155, 0.6804], ["Zr", 0.3831, 0.1256, 0.7723], ["Be", 0.504, 0.987, 0.7153], ["O", 0.4809, 0.5029, 0.6806], ["Be", 0.2251, 0.7148, 0.6986], ["O", 0.8176, 0.6575, 0.9651], ["O", 0.8568, 0.0282, 0.8603], ["O", 0.9803, 0.7268, 0.9158], ["O", 0.9931, 0.4937, 0.6782], ["O", 0.0417, 0.6877, 0.855], ["Be", 0.7502, 0.0678, 0.8059], ["O", 0.4466, 0.4551, 0.8362], ["O", 0.4234, 0.6594, 0.7929], ["Zr", 0.5961, 0.5749, 0.8692], ["O", 0.3518, 0.212, 0.9575], ["Be", 0.8365, 0.0052, 0.9489], ["O", 0.1144, 0.3998, 0.7802], ["O", 0.4068, 0.5487, 0.9015], ["O", 0.906, 0.1952, 0.8075], ["O", 0.1637, 0.8459, 0.9626], ["Zr", 0.182, 0.8566, 0.8251], ["Be", 0.8027, 0.3373, 0.8705], ["Zr", 0.3129, 0.3269, 0.7097], ["O", 0.3812, 0.0248, 0.7296], ["O", 0.1564, 0.3444, 0.6792], ["Be", 0.2084, 0.0492, 0.8915], ["O", 0.6334, 0.0614, 0.8295], ["Be", 0.7768, 0.9311, 0.7563], ["O", 0.4659, 0.3048, 0.7377], ["Zr", 0.6585, 0.315, 0.7266], ["O", 0.1484, 0.2461, 0.7395], ["O", 0.6597, 0.5334, 0.7848], ["Zr", 0.5198, 0.198, 0.9242], ["Zr", 0.2972, 0.3598, 0.9272], ["O", 0.4875, 0.8421, 0.9079], ["O", 0.9848, 0.99, 0.6781], ["O", 0.3887, 0.5136, 0.7373], ["Be", 0.0257, 0.3442, 0.9461], ["O", 0.8254, 0.0081, 0.724], ["O", 0.9183, 0.9716, 0.7775], ["Be", 0.4743, 0.9487, 0.8211], ["O", 0.9336, 0.3037, 0.8602], ["O", 0.5844, 0.3948, 0.9028], ["Be", 0.8457, 0.9418, 0.6953], ["O", 0.6844, 0.833, 0.6785], ["Zr", 0.7897, 0.5399, 0.9269], ["Be", 0.8262, 0.1481, 0.7142], ["O", 0.3807, 0.9305, 0.7912], ["O", 0.0466, 0.9887, 0.9033], ["O", 0.8847, 0.4741, 0.894], ["O", 0.6648, 0.3343, 0.6804], ["O", 0.6712, 0.3421, 0.9587], ["O", 0.1778, 0.499, 0.8523], ["O", 0.4592, 0.182, 0.8197], ["Be", 0.7556, 0.6732, 0.7636], ["O", 0.1718, 0.9992, 0.7852], ["O", 0.6647, 0.1232, 0.7244], ["O", 0.1049, 0.3545, 0.9118]]}, "structure_after_r2scan": {"lattice_angstrom": [[9.228, 5.328, 0.0], [-9.228, 5.328, 0.0], [0.0, 0.0, 42.761]], "sites_fractional": [["Si", 0.9971, 0.4974, 0.6394], ["Si", 0.1692, 0.8318, 0.642], ["Si", 0.9983, 0.9962, 0.6411], ["Si", 0.1644, 0.3336, 0.6404], ["Si", 0.3324, 0.6652, 0.6414], ["Si", 0.33, 0.163, 0.641], ["Si", 0.4977, 0.499, 0.6417], ["Si", 0.6699, 0.8318, 0.64], ["Si", 0.498, 0.9985, 0.6412], ["Si", 0.6651, 0.3306, 0.6418], ["Si", 0.837, 0.6627, 0.642], ["Si", 0.8347, 0.1662, 0.6398], ["C", 0.166, 0.665, 0.6266], ["C", 0.3324, 0.9989, 0.6261], ["C", 0.1655, 0.1662, 0.6269], ["C", 0.3328, 0.4996, 0.6264], ["C", 0.5007, 0.832, 0.6271], ["C", 0.4981, 0.3317, 0.6276], ["C", 0.6677, 0.6633, 0.6272], ["C", 0.833, 0.9988, 0.6256], ["C", 0.6655, 0.1645, 0.6269], ["C", 0.8307, 0.4955, 0.6257], ["C", 0.0021, 0.8312, 0.6269], ["C", 0.0001, 0.3332, 0.6251], ["Si", 0.1664, 0.6666, 0.5822], ["Si", 0.3327, 0.9998, 0.5821], ["Si", 0.1664, 0.1665, 0.5823], ["Si", 0.3332, 0.5, 0.5822], ["Si", 0.5002, 0.8332, 0.5824], ["Si", 0.4997, 0.3332, 0.5826], ["Si", 0.6669, 0.6656, 0.5825], ["Si", 0.8331, 0.9997, 0.5818], ["Si", 0.6663, 0.1663, 0.5823], ["Si", 0.8325, 0.499, 0.5819], ["Si", 0.0007, 0.8327, 0.5825], ["Si", 0.0002, 0.3335, 0.5815], ["C", 0.1667, 0.5, 0.5674], ["C", 0.3333, 0.8333, 0.5674], ["C", 0.1667, 1.0, 0.5674], ["C", 0.3333, 0.3333, 0.5674], ["C", 0.5, 0.6667, 0.5674], ["C", 0.5, 0.1667, 0.5674], ["C", 0.6667, 0.5, 0.5674], ["C", 0.8333, 0.8333, 0.5674], ["C", 0.6667, 1.0, 0.5674], ["C", 0.8333, 0.3333, 0.5674], ["C", 0.0, 0.6667, 0.5674], ["C", 0.0, 0.1667, 0.5674], ["Si", 0.1667, 0.5, 0.5231], ["Si", 0.3333, 0.8333, 0.5231], ["Si", 0.1667, 1.0, 0.5231], ["Si", 0.3333, 0.3333, 0.5231], ["Si", 0.5, 0.6667, 0.5231], ["Si", 0.5, 0.1667, 0.5231], ["Si", 0.6667, 0.5, 0.5231], ["Si", 0.8333, 0.8333, 0.5231], ["Si", 0.6667, 1.0, 0.5231], ["Si", 0.8333, 0.3333, 0.5231], ["Si", 0.0, 0.6667, 0.5231], ["Si", 0.0, 0.1667, 0.5231], ["C", 0.1667, 0.6667, 0.5084], ["C", 0.3333, 0.0, 0.5084], ["C", 0.1667, 0.1667, 0.5084], ["C", 0.3333, 0.5, 0.5084], ["C", 0.5, 0.8333, 0.5084], ["C", 0.5, 0.3333, 0.5084], ["C", 0.6667, 0.6667, 0.5084], ["C", 0.8333, 0.0, 0.5084], ["C", 0.6667, 0.1667, 0.5084], ["C", 0.8333, 0.5, 0.5084], ["C", 0.0, 0.8333, 0.5084], ["C", 0.0, 0.3333, 0.5084], ["Si", 0.1667, 0.6667, 0.4642], ["Si", 0.3333, 0.0, 0.4642], ["Si", 0.1667, 0.1667, 0.4642], ["Si", 0.3333, 0.5, 0.4642], ["Si", 0.5, 0.8333, 0.4642], ["Si", 0.5, 0.3333, 0.4642], ["Si", 0.6667, 0.6667, 0.4642], ["Si", 0.8333, 0.0, 0.4642], ["Si", 0.6667, 0.1667, 0.4642], ["Si", 0.8333, 0.5, 0.4642], ["Si", 0.0, 0.8333, 0.4642], ["Si", 0.0, 0.3333, 0.4642], ["C", 1.0, 0.5, 0.4496], ["C", 0.1667, 0.8333, 0.4496], ["C", 0.0, 0.0, 0.4496], ["C", 0.1667, 0.3333, 0.4496], ["C", 0.3333, 0.6667, 0.4496], ["C", 0.3333, 0.1667, 0.4496], ["C", 0.5, 0.5, 0.4496], ["C", 0.6667, 0.8333, 0.4496], ["C", 0.5, 1.0, 0.4496], ["C", 0.6667, 0.3333, 0.4496], ["C", 0.8333, 0.6667, 0.4496], ["C", 0.8333, 0.1667, 0.4496], ["Si", 1.0, 0.5, 0.4053], ["Si", 0.1667, 0.8333, 0.4053], ["Si", 0.0, 0.0, 0.4053], ["Si", 0.1667, 0.3333, 0.4053], ["Si", 0.3333, 0.6667, 0.4053], ["Si", 0.3333, 0.1667, 0.4053], ["Si", 0.5, 0.5, 0.4053], ["Si", 0.6667, 0.8333, 0.4053], ["Si", 0.5, 1.0, 0.4053], ["Si", 0.6667, 0.3333, 0.4053], ["Si", 0.8333, 0.6667, 0.4053], ["Si", 0.8333, 0.1667, 0.4053], ["C", 0.1667, 0.6667, 0.3906], ["C", 0.3333, 0.0, 0.3906], ["C", 0.1667, 0.1667, 0.3906], ["C", 0.3333, 0.5, 0.3906], ["C", 0.5, 0.8333, 0.3906], ["C", 0.5, 0.3333, 0.3906], ["C", 0.6667, 0.6667, 0.3906], ["C", 0.8333, 0.0, 0.3906], ["C", 0.6667, 0.1667, 0.3906], ["C", 0.8333, 0.5, 0.3906], ["C", 0.0, 0.8333, 0.3906], ["C", 0.0, 0.3333, 0.3906], ["H", 0.1667, 0.6667, 0.3656], ["H", 0.3333, 0.0, 0.3656], ["H", 0.1667, 0.1667, 0.3656], ["H", 0.3333, 0.5, 0.3656], ["H", 0.5, 0.8333, 0.3656], ["H", 0.5, 0.3333, 0.3656], ["H", 0.6667, 0.6667, 0.3656], ["H", 0.8333, 0.0, 0.3656], ["H", 0.6667, 0.1667, 0.3656], ["H", 0.8333, 0.5, 0.3656], ["H", 0.0, 0.8333, 0.3656], ["H", 0.0, 0.3333, 0.3656], ["Si", 0.9983, 0.4942, 0.9981], ["Si", 0.1632, 0.8362, 0.0001], ["Si", 0.9952, 0.9934, 0.9995], ["Si", 0.166, 0.3343, 0.0026], ["Si", 0.3361, 0.6713, 0.9997], ["Si", 0.335, 0.1748, 0.9968], ["Si", 0.4988, 0.5049, 0.9992], ["Si", 0.6684, 0.8386, 0.0039], ["Si", 0.4997, 0.0045, 0.9983], ["Si", 0.6688, 0.3354, 0.9984], ["Si", 0.8314, 0.665, 0.0018], ["Si", 0.8404, 0.1675, 0.9994], ["C", 0.1656, 0.6672, 0.0128], ["C", 0.3334, 0.0053, 0.0131], ["C", 0.1657, 0.1646, 0.0134], ["C", 0.3337, 0.5031, 0.0149], ["C", 0.4995, 0.8382, 0.015], ["C", 0.502, 0.3375, 0.0129], ["C", 0.6648, 0.6679, 0.0153], ["C", 0.8361, 0.0026, 0.0162], ["C", 0.6696, 0.1683, 0.0125], ["C", 0.8341, 0.4982, 0.0143], ["C", 0.9984, 0.8322, 0.0155], ["C", 0.0002, 0.3335, 0.0158], ["Si", 0.166, 0.6662, 0.058], ["Si", 0.3335, 0.0015, 0.058], ["Si", 0.1665, 0.1653, 0.0583], ["Si", 0.3337, 0.501, 0.059], ["Si", 0.4993, 0.8345, 0.059], ["Si", 0.5003, 0.334, 0.058], ["Si", 0.6657, 0.6661, 0.0592], ["Si", 0.8345, 0.0011, 0.0595], ["Si", 0.6673, 0.1668, 0.0579], ["Si", 0.8335, 0.4989, 0.0585], ["Si", 0.9999, 0.8333, 0.0592], ["Si", 0.9994, 0.3332, 0.0592], ["C", 0.1667, 0.5, 0.0735], ["C", 0.3333, 0.8333, 0.0735], ["C", 0.1667, 1.0, 0.0735], ["C", 0.3333, 0.3333, 0.0735], ["C", 0.5, 0.6667, 0.0735], ["C", 0.5, 0.1667, 0.0735], ["C", 0.6667, 0.5, 0.0735], ["C", 0.8333, 0.8333, 0.0735], ["C", 0.6667, 1.0, 0.0735], ["C", 0.8333, 0.3333, 0.0735], ["C", 0.0, 0.6667, 0.0735], ["C", 0.0, 0.1667, 0.0735], ["Si", 0.1667, 0.5, 0.1178], ["Si", 0.3333, 0.8333, 0.1178], ["Si", 0.1667, 1.0, 0.1178], ["Si", 0.3333, 0.3333, 0.1178], ["Si", 0.5, 0.6667, 0.1178], ["Si", 0.5, 0.1667, 0.1178], ["Si", 0.6667, 0.5, 0.1178], ["Si", 0.8333, 0.8333, 0.1178], ["Si", 0.6667, 1.0, 0.1178], ["Si", 0.8333, 0.3333, 0.1178], ["Si", 0.0, 0.6667, 0.1178], ["Si", 0.0, 0.1667, 0.1178], ["C", 0.1667, 0.6667, 0.1325], ["C", 0.3333, 0.0, 0.1325], ["C", 0.1667, 0.1667, 0.1325], ["C", 0.3333, 0.5, 0.1325], ["C", 0.5, 0.8333, 0.1325], ["C", 0.5, 0.3333, 0.1325], ["C", 0.6667, 0.6667, 0.1325], ["C", 0.8333, 0.0, 0.1325], ["C", 0.6667, 0.1667, 0.1325], ["C", 0.8333, 0.5, 0.1325], ["C", 0.0, 0.8333, 0.1325], ["C", 0.0, 0.3333, 0.1325], ["Si", 0.1667, 0.6667, 0.1767], ["Si", 0.3333, 0.0, 0.1767], ["Si", 0.1667, 0.1667, 0.1767], ["Si", 0.3333, 0.5, 0.1767], ["Si", 0.5, 0.8333, 0.1767], ["Si", 0.5, 0.3333, 0.1767], ["Si", 0.6667, 0.6667, 0.1767], ["Si", 0.8333, 0.0, 0.1767], ["Si", 0.6667, 0.1667, 0.1767], ["Si", 0.8333, 0.5, 0.1767], ["Si", 0.0, 0.8333, 0.1767], ["Si", 0.0, 0.3333, 0.1767], ["C", 1.0, 0.5, 0.1912], ["C", 0.1667, 0.8333, 0.1912], ["C", 0.0, 0.0, 0.1912], ["C", 0.1667, 0.3333, 0.1912], ["C", 0.3333, 0.6667, 0.1912], ["C", 0.3333, 0.1667, 0.1912], ["C", 0.5, 0.5, 0.1912], ["C", 0.6667, 0.8333, 0.1912], ["C", 0.5, 1.0, 0.1912], ["C", 0.6667, 0.3333, 0.1912], ["C", 0.8333, 0.6667, 0.1912], ["C", 0.8333, 0.1667, 0.1912], ["Si", 1.0, 0.5, 0.2355], ["Si", 0.1667, 0.8333, 0.2355], ["Si", 0.0, 0.0, 0.2355], ["Si", 0.1667, 0.3333, 0.2355], ["Si", 0.3333, 0.6667, 0.2355], ["Si", 0.3333, 0.1667, 0.2355], ["Si", 0.5, 0.5, 0.2355], ["Si", 0.6667, 0.8333, 0.2355], ["Si", 0.5, 1.0, 0.2355], ["Si", 0.6667, 0.3333, 0.2355], ["Si", 0.8333, 0.6667, 0.2355], ["Si", 0.8333, 0.1667, 0.2355], ["C", 0.1667, 0.6667, 0.2503], ["C", 0.3333, 0.0, 0.2503], ["C", 0.1667, 0.1667, 0.2503], ["C", 0.3333, 0.5, 0.2503], ["C", 0.5, 0.8333, 0.2503], ["C", 0.5, 0.3333, 0.2503], ["C", 0.6667, 0.6667, 0.2503], ["C", 0.8333, 0.0, 0.2503], ["C", 0.6667, 0.1667, 0.2503], ["C", 0.8333, 0.5, 0.2503], ["C", 0.0, 0.8333, 0.2503], ["C", 0.0, 0.3333, 0.2503], ["H", 0.1667, 0.6667, 0.2753], ["H", 0.3333, 0.0, 0.2753], ["H", 0.1667, 0.1667, 0.2753], ["H", 0.3333, 0.5, 0.2753], ["H", 0.5, 0.8333, 0.2753], ["H", 0.5, 0.3333, 0.2753], ["H", 0.6667, 0.6667, 0.2753], ["H", 0.8333, 0.0, 0.2753], ["H", 0.6667, 0.1667, 0.2753], ["H", 0.8333, 0.5, 0.2753], ["H", 0.0, 0.8333, 0.2753], ["H", 0.0, 0.3333, 0.2753], ["O", 0.1989, 0.8361, 0.6808], ["Zr", 0.4499, 0.4818, 0.7853], ["O", 0.5718, 0.7396, 0.863], ["O", 0.7003, 0.6574, 0.9104], ["O", 0.7421, 0.3347, 0.8346], ["O", 0.3304, 0.0062, 0.9103], ["O", 0.78, 0.9483, 0.9143], ["O", 0.951, 0.3033, 0.7261], ["O", 0.6824, 0.9749, 0.7756], ["O", 0.4874, 0.0117, 0.9594], ["O", 0.1102, 0.1844, 0.8345], ["O", 0.6169, 0.1939, 0.7754], ["O", 0.883, 0.4912, 0.7914], ["Be", 0.9134, 0.6896, 0.8425], ["Zr", 0.0736, 0.1543, 0.7867], ["Zr", 0.6607, 0.9749, 0.878], ["O", 0.7534, 0.5785, 0.8429], ["O", 0.8579, 0.187, 0.6773], ["Be", 0.0776, 0.3392, 0.7464], ["O", 0.4717, 0.8276, 0.7302], ["O", 0.1613, 0.3384, 0.9645], ["Zr", 0.3016, 0.8248, 0.9331], ["O", 0.1547, 0.6509, 0.8016], ["O", 0.4764, 0.9992, 0.679], ["Be", 0.9953, 0.3403, 0.6912], ["Be", 0.9129, 0.9741, 0.8923], ["Be", 0.329, 0.0043, 0.6938], ["Zr", 0.0022, 0.4267, 0.8164], ["Zr", 0.5667, 0.7122, 0.932], ["O", 0.486, 0.518, 0.9603], ["O", 0.9756, 0.8079, 0.8189], ["Be", 0.0157, 0.86, 0.9334], ["Be", 0.9826, 0.8563, 0.7837], ["O", 0.656, 0.1575, 0.8929], ["Be", 0.0646, 0.3766, 0.8798], ["O", 0.3081, 0.2609, 0.7911], ["O", 0.1984, 0.6675, 0.9011], ["Zr", 0.3061, 0.7131, 0.7681], ["O", 0.8309, 0.4888, 0.7298], ["Be", 0.8904, 0.5463, 0.696], ["O", 0.8494, 0.6466, 0.6793], ["Be", 0.9116, 0.5781, 0.7604], ["O", 0.8712, 0.1612, 0.9612], ["Be", 0.6515, 0.0823, 0.7602], ["O", 0.6803, 0.8573, 0.9657], ["O", 0.1746, 0.6546, 0.7319], ["Zr", 0.3094, 0.2138, 0.8427], ["Be", 0.0285, 0.6274, 0.8911], ["O", 0.9657, 0.9641, 0.9614], ["Zr", 0.3417, 0.6594, 0.8702], ["O", 0.2212, 0.0016, 0.8561], ["Be", 0.9492, 0.1564, 0.8438], ["Zr", 0.5264, 0.6911, 0.7121], ["O", 0.9137, 0.7217, 0.7612], ["Be", 0.7516, 0.4735, 0.8136], ["O", 0.6729, 0.7321, 0.7464], ["O", 0.3312, 0.6695, 0.68], ["O", 0.293, 0.2214, 0.8918], ["O", 0.9865, 0.4599, 0.9604], ["Be", 0.618, 0.1987, 0.8177], ["O", 0.3565, 0.6931, 0.9612], ["O", 0.3717, 0.8364, 0.8474], ["O", 0.3216, 0.1513, 0.6804], ["Zr", 0.3782, 0.1118, 0.773], ["Be", 0.5039, 0.9791, 0.715], ["O", 0.479, 0.4981, 0.6807], ["Be", 0.2234, 0.7096, 0.6986], ["O", 0.8202, 0.6538, 0.9645], ["O", 0.8561, 0.0085, 0.861], ["O", 0.982, 0.7097, 0.9161], ["O", 0.9894, 0.4876, 0.6786], ["O", 0.0378, 0.671, 0.8552], ["Be", 0.7448, 0.0508, 0.806], ["O", 0.442, 0.4391, 0.837], ["O", 0.4164, 0.6407, 0.794], ["Zr", 0.594, 0.5581, 0.8697], ["O", 0.347, 0.2052, 0.9578], ["Be", 0.8357, 0.9966, 0.9495], ["O", 0.1083, 0.3829, 0.7811], ["O", 0.4039, 0.5348, 0.9022], ["O", 0.9008, 0.1761, 0.8081], ["O", 0.1571, 0.8449, 0.9616], ["Zr", 0.1775, 0.8398, 0.8252], ["Be", 0.7959, 0.3167, 0.8712], ["Zr", 0.3099, 0.3196, 0.7094], ["O", 0.3859, 0.0239, 0.7293], ["O", 0.1556, 0.3405, 0.6794], ["Be", 0.2063, 0.0338, 0.8922], ["O", 0.6283, 0.043, 0.8297], ["Be", 0.7751, 0.9196, 0.7561], ["O", 0.4611, 0.2986, 0.739], ["Zr", 0.6488, 0.3012, 0.7264], ["O", 0.149, 0.2368, 0.7401], ["O", 0.6546, 0.5226, 0.7852], ["Zr", 0.5176, 0.1863, 0.9243], ["Zr", 0.2909, 0.3466, 0.9278], ["O", 0.4853, 0.8304, 0.9083], ["O", 0.985, 0.9867, 0.6783], ["O", 0.3839, 0.5073, 0.7373], ["Be", 0.0191, 0.3332, 0.9464], ["O", 0.8283, 0.0033, 0.7244], ["O", 0.9141, 0.9562, 0.7778], ["Be", 0.4692, 0.9308, 0.8211], ["O", 0.9259, 0.282, 0.8605], ["O", 0.5858, 0.3817, 0.9026], ["Be", 0.8454, 0.9362, 0.6954], ["O", 0.6835, 0.8301, 0.6789], ["Zr", 0.7929, 0.5268, 0.9274], ["Be", 0.8271, 0.1421, 0.7143], ["O", 0.3763, 0.9143, 0.7912], ["O", 0.0459, 0.97, 0.9049], ["O", 0.8839, 0.4566, 0.8941], ["O", 0.6624, 0.3295, 0.6804], ["O", 0.6668, 0.334, 0.9591], ["O", 0.1693, 0.4838, 0.8531], ["O", 0.4549, 0.1657, 0.8202], ["Be", 0.7504, 0.6615, 0.7636], ["O", 0.1675, 0.9833, 0.7851], ["O", 0.665, 0.1146, 0.7245], ["O", 0.0972, 0.3379, 0.9121]]}, "definitions": "The barrier for holes is the channel's valence edge less the insulator's, and that for electrons is the insulator's conduction edge less the channel's. By our own rule, the glass's valence edge passes over one filled level for every 20 anions, which in oxides usually puts it 0.2 to 0.7 eV under the highest, and with nitrogen can put it further. Its conduction edge passes over up to as many empty levels that are spread over fewer than ten atoms.", "run_times": ["r²SCAN and HSE06 on the channel's crystal (8 atoms): 8 s on 16 vCPUs (Intel Xeon).", "melt, quench and vibrations of the glass with PET-MAD, 6 runs (120 atoms): 2,564 to 3,360 s each on 4 vCPUs (AMD EPYC).", "r²SCAN relaxation of the glass in the DFT code, 6 runs (120 atoms): 174 to 343 s each on 16 vCPUs (AMD EPYC, Intel Xeon).", "levels of the glass in the DFT code, once with HSE06 and twice with dielectric-dependent PBE0, 6 runs (120 atoms): 174 to 747 s each on 16 vCPUs (AMD EPYC, Intel Xeon).", "melt and quench of the insulator on the channel with PET-MAD, 10 runs (288 atoms): 1,456 to 3,113 s each on 16 vCPUs (AMD EPYC).", "r²SCAN relaxation of the stack in the DFT code, 10 runs (384 atoms): 166 to 256 s each on 16 vCPUs (AMD EPYC, Intel Xeon)."]}